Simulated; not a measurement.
{"material": "amorphous SiO₂/largely crystalline HfO₂ with an oxide layer of 75% Pr and 25% Sr", "family": "dipole layers between amorphous silica and largely crystalline hafnia", "design": {"dopant": "Sr", "codopant": "Pr", "share": 75}, "added_cations_1e14_per_cm2": {"Pr": 5.44, "Sr": 1.81}, "method": "Learned potentials made this structure. NEP89 quenched the two films, and PET-MAD relaxed them, and then, with every mass set to 25 u, melted the middle of the stack at 5000 K, held it at 3200 K for 4.5 ps, cooled it to 1400 K in 9 ps and then to 100 K, and relaxed it. r²SCAN in our DFT code at 500 eV (PAW, Γ point, dipole correction) then relaxed it for up to 12 steps, towards 0.12 eV/Å. Atoms tagged 0 stayed where the potentials put them, and those tagged 2 moved as one body. The undoped stacks' and crystalline oxides' values were calculated beforehand in our DFT code, with the same PAW files. A threshold shift is the vacuum step of a blank, which is the same stack with a layer of HfO₂, less this stack's. The learned potential is poor for open 4f shells, so it melted La in place of Pr, and only the DFT relaxation tells the two apart. There Pr is trivalent, with its 4f electrons held in the core, so their levels are left out of the gap.", "check_against_measurements": "This method missed its check: for six elements, differences between mean shifts were 0.32 V off, where 0.25 was allowed and predicting no change gives 0.44. That supports a large change's direction, and not its size. The other quantities are unchecked. No measured shift was compared for Pr. Measured with Sr alone, in other stacks: the most negative of five caps of unknown dose (Kirsch et al., Applied Physics Letters, 2008), whose shifts were 0.25 to 0.6 V in size (Sivasubramani et al., VLSI Symposium 2007).", "limits": "There is no silicon channel, gate metal or fixed charge, and the layer was put at the interface by hand. The potentials have no explicit long-range electrostatics. PET-MAD's energies favour large dipoles more than r²SCAN's do, so it probably exaggerates differences between layers. The slab's free faces can set its gap. The melt's height is fixed by an assumed volume for each oxide, which the added thickness mostly repeats.", "note": "This is one small glass. Its step scatters from glass to glass by 0.6 to 1.2 V, depending on the layer, so only the mean of many is a prediction. A state's shares are as our DFT code divides it among the atoms, and another division would give other shares.", "caution": "Some of these results are doubtful; see the notes after them.", "zero_of_the_shifts": "The blank only adds HfO₂ to HfO₂, which should shift nothing, yet its vacuum step lies 0.26 ± 0.05 V from that of the stack with no layer, for an unknown cause. So the zero of these shifts is unsure by about that much, and those from the blank were mostly more negative than the measured ones.", "threshold_shift_of_all_cells_V": {"mean": -0.801, "standard_error": 0.067, "cells": 128, "mean_from_the_stack_with_no_layer": -0.536}, "r2SCAN": {"vacuum_step_hafnia_less_silica_eV": -0.325, "slab_gap_eV": 4.098, "highest_filled_state_shares": {"Si": 0.0, "O": 0.95, "Hf": 0.05, "Pr": 0.0, "Sr": 0.0}, "lowest_empty_state_shares": {"Si": 0.1, "O": 0.66, "Hf": 0.05, "Pr": 0.14, "Sr": 0.05}, "threshold_shift_V": -2.077, "largest_force_left_eV_per_angstrom": 0.064, "dopants": {"Pr": {"effective_coordination_number": 5.3, "oxygen_bond_angstrom": 2.432, "share_of_its_oxygens_on_Si": 0.5, "share_of_its_oxygens_on_Hf": 0.5}, "Sr": {"effective_coordination_number": 4.69, "oxygen_bond_angstrom": 2.5, "share_of_its_oxygens_on_Si": 0.82, "share_of_its_oxygens_on_Hf": 0.27}}, "Si_O_Si_bridges": 42, "oxygens_on_one_Si": 12, "O_O_bonds": 0}, "structure_from_the_learned_potentials": {"cell_angstrom": [10.5, 10.5, 29.0], "elements": "Si O O O O O Si Si Si O O Si O O O O Si O Si O O Si Si O O O Si O O Si O O Si Si O Si O Si O O Si Si Si O O O O O Si O O O O O O O O O Si O O O Si O Si O Si O O O Si O Hf Hf Hf O O O O O O O O O O O O Hf Hf Hf O O Hf Hf Hf O Hf Hf O Hf Hf O O O O O Hf O O O Hf Hf O Hf O O O Hf O Hf O O O O O O O O Hf O O O O O O Hf Hf Hf O Hf O O O O Pr O Sr Pr Sr O O O Pr O O Pr O Pr Pr O O O O", "tags": "1110001011101001010110000001010001111000110010010101001010110110100101012222112221122111111211222121212111221111211122122111122222122121222111221111111111111111111", "positions_angstrom": [[0.828, 6.024, 12.913], [9.04, 5.371, 9.742], [4.913, 9.906, 10.063], [1.648, 9.165, 5.469], [3.771, 7.743, 5.091], [7.476, 1.032, 5.732], [4.96, 3.646, 12.686], [8.667, 5.42, 8.145], [8.035, 4.717, 10.938], [1.634, 9.363, 14.175], [6.957, 3.876, 10.067], [5.131, 8.196, 5.878], [1.61, 2.2, 11.485], [7.151, 5.95, 8.025], [3.136, 3.356, 7.034], [7.33, 6.173, 11.359], [9.757, 3.975, 6.123], [8.546, 4.034, 12.259], [4.71, 3.02, 7.006], [4.883, 2.81, 11.267], [1.829, 4.134, 9.366], [0.182, 9.459, 6.085], [2.316, 7.725, 5.787], [6.136, 0.165, 7.754], [9.752, 8.157, 5.748], [8.655, 4.036, 7.311], [6.038, 0.501, 6.194], [3.271, 9.175, 12.096], [9.465, 2.635, 5.318], [1.111, 3.651, 10.759], [4.958, 1.707, 6.068], [1.26, 6.576, 5.368], [10.224, 6.617, 5.933], [4.262, 8.673, 10.863], [6.227, 3.265, 13.604], [5.883, 2.675, 9.969], [2.165, 6.941, 12.966], [5.891, 5.716, 7.036], [1.317, 1.88, 8.336], [0.708, 3.971, 6.84], [6.367, 10.318, 9.34], [0.775, 5.86, 15.979], [0.189, 0.71, 8.495], [9.818, 6.382, 7.504], [6.434, 6.765, 13.804], [0.458, 9.828, 7.661], [9.933, 0.17, 5.369], [6.667, 1.271, 10.076], [9.016, 1.282, 6.085], [3.653, 3.448, 13.603], [6.062, 6.858, 5.862], [0.039, 0.333, 10.068], [9.345, 1.273, 7.706], [4.539, 5.926, 7.928], [3.534, 7.7, 9.76], [2.402, 7.455, 7.398], [10.153, 2.926, 10.436], [9.585, 5.311, 5.195], [0.068, 1.519, 11.224], [0.26, 4.674, 16.997], [4.741, 8.423, 7.449], [5.399, 7.817, 11.599], [2.73, 8.382, 13.504], [5.104, 2.772, 8.551], [6.028, 6.519, 12.289], [5.697, 9.625, 5.372], [1.774, 3.389, 7.905], [1.12, 4.868, 11.793], [5.662, 4.224, 6.437], [4.979, 5.263, 12.306], [3.788, 7.325, 8.204], [7.512, 9.282, 9.649], [4.403, 4.491, 23.469], [7.903, 9.744, 23.487], [6.153, 1.827, 22.372], [7.903, 0.712, 22.095], [2.663, 9.771, 19.478], [5.975, 6.466, 16.368], [6.154, 8.449, 23.856], [4.404, 3.238, 21.884], [7.906, 8.493, 21.902], [9.552, 7.285, 20.183], [6.163, 9.915, 20.16], [6.151, 5.638, 23.902], [6.15, 0.393, 23.908], [9.816, 4.572, 19.702], [4.403, 4.882, 18.059], [2.811, 6.206, 18.489], [4.437, 8.786, 19.758], [6.158, 6.085, 18.395], [6.178, 7.341, 20.158], [4.403, 0.711, 22.087], [9.514, 6.154, 18.413], [0.933, 3.244, 19.843], [4.402, 9.745, 23.484], [0.902, 0.712, 22.088], [0.903, 4.493, 23.475], [7.91, 3.546, 19.73], [4.405, 8.491, 21.901], [9.566, 0.727, 18.544], [7.901, 4.491, 23.473], [9.152, 3.258, 14.947], [2.653, 0.395, 23.905], [6.145, 2.124, 20.282], [7.915, 7.432, 18.192], [6.118, 4.584, 19.894], [2.654, 7.081, 22.381], [9.649, 3.199, 23.848], [0.689, 2.144, 18.14], [9.575, 0.997, 16.394], [4.37, 3.434, 19.671], [0.916, 8.696, 19.681], [9.656, 8.452, 23.858], [7.894, 8.701, 19.795], [9.656, 2.039, 20.244], [4.615, 2.076, 18.208], [7.903, 5.967, 22.089], [9.652, 1.83, 22.376], [7.858, 10.083, 18.194], [9.654, 7.082, 22.383], [2.655, 5.64, 23.902], [4.943, 9.944, 17.9], [2.447, 4.583, 19.609], [9.684, 9.82, 20.035], [2.663, 2.14, 20.235], [2.654, 3.2, 23.84], [0.898, 3.239, 21.89], [9.654, 0.394, 23.909], [2.653, 1.828, 22.371], [7.902, 3.239, 21.887], [2.727, 7.344, 20.249], [9.653, 5.64, 23.902], [0.904, 5.964, 22.088], [0.736, 5.307, 14.419], [0.903, 8.49, 21.901], [0.072, 2.706, 16.202], [0.903, 9.746, 23.483], [6.154, 7.082, 22.381], [6.152, 3.197, 23.842], [6.242, 0.841, 18.713], [7.876, 4.908, 18.12], [1.711, 1.917, 15.51], [4.404, 5.964, 22.084], [2.653, 8.452, 23.855], [5.795, 9.017, 15.704], [2.323, 6.174, 16.362], [9.088, 7.948, 10.594], [2.908, 1.17, 13.739], [8.444, 5.486, 14.299], [9.996, 6.856, 12.661], [4.389, 7.438, 18.261], [9.872, 1.006, 12.539], [8.026, 1.792, 13.779], [4.199, 0.271, 15.303], [0.92, 7.053, 18.442], [4.395, 5.675, 15.084], [0.5, 9.78, 17.852], [2.883, 0.646, 17.473], [9.939, 9.368, 15.578], [7.888, 2.109, 18.331], [7.813, 9.88, 14.85], [10.044, 6.925, 16.14], [3.967, 7.96, 14.465]]}, "structure_after_r2SCAN": {"cell_angstrom": [10.5, 10.5, 29.0], "elements": "Si O O O O O Si Si Si O O Si O O O O Si O Si O O Si Si O O O Si O O Si O O Si Si O Si O Si O O Si Si Si O O O O O Si O O O O O O O O O Si O O O Si O Si O Si O O O Si O Hf Hf Hf O O O O O O O O O O O O Hf Hf Hf O O Hf Hf Hf O Hf Hf O Hf Hf O O O O O Hf O O O Hf Hf O Hf O O O Hf O Hf O O O O O O O O Hf O O O O O O Hf Hf Hf O Hf O O O O Pr O Sr Pr Sr O O O Pr O O Pr O Pr Pr O O O O", "tags": "1110001011101001010110000001010001111000110010010101001010110110100101012222112221122111111211222121212111221111211122122111122222122121222111221111111111111111111", "positions_angstrom": [[0.82, 6.168, 12.718], [9.109, 5.382, 9.706], [4.901, 10.062, 9.961], [1.648, 9.165, 5.469], [3.771, 7.743, 5.091], [7.476, 1.032, 5.732], [5.047, 3.812, 12.598], [8.667, 5.42, 8.145], [8.048, 4.794, 10.873], [1.687, 9.524, 13.948], [6.99, 3.942, 9.97], [5.131, 8.196, 5.878], [1.537, 2.292, 11.416], [7.151, 5.95, 8.025], [3.136, 3.356, 7.034], [7.358, 6.281, 11.147], [9.757, 3.975, 6.123], [8.512, 4.134, 12.208], [4.71, 3.02, 7.006], [5.043, 2.797, 11.288], [1.829, 4.17, 9.321], [0.182, 9.459, 6.085], [2.316, 7.725, 5.787], [6.136, 0.165, 7.754], [9.752, 8.157, 5.748], [8.655, 4.036, 7.311], [6.038, 0.501, 6.194], [3.304, 9.368, 11.938], [9.465, 2.635, 5.318], [1.032, 3.728, 10.673], [4.958, 1.707, 6.068], [1.26, 6.576, 5.368], [10.224, 6.617, 5.933], [4.258, 8.811, 10.726], [6.241, 3.624, 13.668], [5.968, 2.703, 9.925], [2.104, 7.153, 12.639], [5.891, 5.716, 7.036], [1.317, 1.88, 8.336], [0.708, 3.971, 6.84], [6.407, 10.368, 9.32], [0.974, 6.068, 15.655], [0.189, 0.71, 8.495], [9.818, 6.382, 7.504], [6.462, 7.012, 13.532], [0.458, 9.828, 7.661], [9.933, 0.17, 5.369], [6.782, 1.32, 10.005], [9.016, 1.282, 6.085], [3.681, 3.609, 13.401], [6.062, 6.858, 5.862], [0.019, 0.37, 10.07], [9.345, 1.273, 7.706], [4.539, 5.926, 7.928], [3.475, 7.796, 9.711], [2.402, 7.455, 7.398], [10.088, 2.975, 10.342], [9.585, 5.311, 5.195], [-0.011, 1.601, 11.185], [0.554, 4.9, 16.724], [4.741, 8.423, 7.449], [5.431, 7.944, 11.351], [2.755, 8.501, 13.297], [5.104, 2.772, 8.551], [6.059, 6.663, 12.051], [5.697, 9.625, 5.372], [1.774, 3.389, 7.905], [1.031, 5.006, 11.602], [5.662, 4.224, 6.437], [5.034, 5.385, 12.076], [3.788, 7.325, 8.204], [7.516, 9.301, 9.616], [4.627, 4.807, 22.928], [8.127, 10.06, 22.946], [6.377, 2.143, 21.831], [8.127, 1.028, 21.553], [2.882, 10.06, 18.92], [6.357, 6.634, 15.942], [6.379, 8.765, 23.315], [4.628, 3.554, 21.343], [8.131, 8.809, 21.36], [9.786, 7.617, 19.686], [6.382, 10.229, 19.642], [6.375, 5.954, 23.36], [6.374, 0.708, 23.367], [10.023, 4.872, 19.278], [4.607, 5.155, 17.464], [3.037, 6.503, 18.015], [4.669, 9.081, 19.215], [6.406, 6.365, 17.935], [6.387, 7.659, 19.642], [4.627, 1.027, 21.546], [9.746, 6.439, 17.993], [1.151, 3.559, 19.302], [4.627, 10.061, 22.943], [1.127, 1.028, 21.546], [1.127, 4.808, 22.933], [8.13, 3.816, 19.206], [4.63, 8.806, 21.359], [9.775, 1.021, 18.022], [8.126, 4.807, 22.931], [9.27, 3.624, 14.793], [2.877, 0.711, 23.364], [6.358, 2.417, 19.73], [8.144, 7.717, 17.715], [6.315, 4.859, 19.358], [2.879, 7.397, 21.84], [9.874, 3.515, 23.306], [0.933, 2.376, 17.632], [9.754, 1.292, 15.855], [4.571, 3.697, 19.122], [1.138, 9.015, 19.157], [9.88, 8.767, 23.316], [8.114, 9.021, 19.278], [9.87, 2.348, 19.694], [4.821, 2.352, 17.644], [8.128, 6.282, 21.548], [9.876, 2.146, 21.835], [8.082, 10.372, 17.683], [9.879, 7.398, 21.841], [2.879, 5.956, 23.361], [5.173, 10.195, 17.4], [2.695, 4.876, 19.11], [9.91, 10.14, 19.518], [2.881, 2.443, 19.691], [2.878, 3.515, 23.298], [1.123, 3.555, 21.349], [9.878, 0.71, 23.368], [2.877, 2.144, 21.829], [8.127, 3.555, 21.346], [2.984, 7.662, 19.721], [9.877, 5.955, 23.361], [1.129, 6.28, 21.547], [0.911, 5.383, 14.168], [1.128, 8.806, 21.359], [0.341, 2.981, 15.74], [1.127, 10.062, 22.942], [6.378, 7.398, 21.839], [6.376, 3.513, 23.3], [6.452, 1.125, 18.174], [8.131, 5.189, 17.638], [1.898, 2.048, 15.027], [4.629, 6.28, 21.542], [2.877, 8.768, 23.313], [5.906, 9.12, 15.28], [2.525, 6.417, 15.943], [9.156, 8.031, 10.523], [3.077, 1.299, 13.28], [8.374, 5.75, 14.321], [9.959, 6.982, 12.585], [4.638, 7.704, 17.706], [9.802, 1.127, 12.511], [8.07, 2.018, 13.856], [4.381, 0.398, 14.836], [1.154, 7.345, 17.973], [4.597, 5.739, 14.89], [0.68, 10.041, 17.315], [3.105, 0.885, 16.916], [10.074, 9.584, 15.171], [8.095, 2.398, 17.783], [7.854, 10.122, 14.517], [10.236, 7.126, 15.773], [3.999, 8.01, 14.189]]}, "notes_on_the_results": {"known_limit": "Where our DFT code holds a lanthanide's 4f shell in the core, it uses pslibrary's PAW files with an added f projector. That projector was set by agreement with VASP, so a repeat in VASP isn't wholly independent. "}, "run_times": ["melt and quench of 2 cells with the learned potential PET-MAD, 64 runs (163 atoms): 2,326 to 5,967 s each on 4 vCPUs (AMD EPYC, Intel Xeon).", "r²SCAN relaxation in our DFT code, 128 runs (163 atoms): 181 to 1,067 s each on 16 vCPUs (AMD EPYC, Intel Xeon).", "HSE06 single point in our DFT code, 4 runs (163 atoms): 485 to 1,467 s each on 16 vCPUs (AMD EPYC, Intel Xeon)."]}